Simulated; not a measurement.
{"formula": "BiCuOSe", "space_group": "P4/nmm", "property": "the elastic constants, and the bulk, shear and Young's moduli", "method": {"name": "small strains, starting from the crystal as relaxed in revPBE", "program": "our DFT code", "run_in": "revPBE", "as_run": ["Our DFT code strained the relaxed crystal, in revPBE."], "in_general": "The cell is strained slightly along each independent direction, its atoms are relaxed, and the elastic constants are read from the stresses, in the ground state's own method and magnetic order. The moduli are Hill's means for a dense polycrystal at 0 K. They say how a perfect crystal gives at first, and nothing of when it yields or breaks. Our DFT code, VASP or ABINIT gives the forces and stresses, and our own scripts fit the constants to them. Outside our DFT code they also relax the atoms, and they correct VASP's stress for its cutoff."}, "notes": ["Our DFT code strained the relaxed crystal, in revPBE."], "values": {"bulk_modulus_in_GPa": 69, "shear_modulus_in_GPa": 26, "Young's_modulus_in_GPa": 69}, "structure": {"origin_choice": 2, "cell": {"a": 3.979, "c": 9.205}, "sites": [["Bi", "2c", 0.25, 0.25, 0.3617], ["Cu", "2a", 0.75, 0.25, 0], ["O", "2b", 0.75, 0.25, 0.5], ["Se", "2c", 0.25, 0.25, 0.8277]], "relaxed_in": "revPBE", "starting_structure": "a calculated one from the Materials Project"}, "notes_on_the_results": {"notes": ["Elastic constants in GPa (atoms relaxed under strains of about 1%, x along a and y in the plane of a and b): C₁₁ = 127, C₁₂ = 52.0, C₁₃ = 47.7, C₃₃ = 85.3, C₄₄ = 18.1, C₆₆ = 36.3.", "A polycrystal, by Hill's mean: bulk modulus 68.9 GPa, shear modulus 25.9 GPa, Young's modulus 69.1 GPa, Poisson's ratio 0.33."]}, "run_times": {"this_calculation": ["Our DFT code, revPBE relaxation in a fixed cell for the elastic constants, 5 runs (8 atoms, 2,312 k-points): from 31 s (3 steps) to 2.5 min (6 steps) on 16 vCPUs, summing to 6.8 min.", "Our DFT code, revPBE single point for the elastic constants (8 atoms, 2,312 k-points): 18 s on 4 vCPUs (AMD EPYC).", "Together these used 1.8 vCPU-hours."]}}